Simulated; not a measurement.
{"formula": "Zr4Ni2N", "space_group": "Fd-3m", "property": "shifts of the vibrations at Γ with pressure", "method": {"name": "harmonic modes at Γ, from force constants by perturbation theory in r²SCAN, in cells with 2% less and more volume, with the shape and atoms relaxed", "program": "The DFT code, with our own scripts for the modes and their slopes", "known_error": "In our only test on a metal, Sb, the slope was nearly twice the measured one, while in 14 insulators without moments, half of 62 measured slopes, all under 10 cm⁻¹ per GPa, were met within 0.4."}, "notes": ["A Grüneisen parameter is −d ln ν/d ln V, and a slope is that times the frequency over the bulk modulus, both at zero pressure and 0 K.", "Under 50 cm⁻¹ neither a Grüneisen parameter nor a slope counts as a value, since a small error in the forces can change them much.", "In our tests, two codes' Grüneisen parameters differed by up to 0.15 for lines above 170 cm⁻¹, and mostly by up to 0.4 for those from 90 to 150, and none under 90 was compared. For a line near 90 cm⁻¹ that pressure softens fast, they were −5.9 and −4.4.", "In our tests on 20 non-magnetic metals in r²SCAN, 1.5 times the k-points along each axis changed the highest line's Grüneisen parameter by 3% or less in 18, and by 10 and 14% in the other two.", "The k-points can move a metal's low modes far: in our tests a denser mesh raised one by half in one metal, and made a large imaginary one real in another."], "caution": "Some of these results are doubtful; see the notes after them.", "values": {"highest_mode_slope_cm-1_per_GPa": 4.9, "highest_mode_gruneisen_parameter": 1.44, "least_gruneisen_parameter_of_modes_from_50_cm-1": -5.3, "modes": [{"frequency_cm-1": 43, "symmetry": "T1u", "allowed_in": "infrared", "gruneisen_parameter": null, "slope_cm-1_per_GPa": null, "kinetic_energy_and_motion": "Zr 58%, Ni 41%"}, {"frequency_cm-1": 61, "symmetry": "A2u", "allowed_in": "neither Raman nor infrared", "gruneisen_parameter": -5.3, "slope_cm-1_per_GPa": -2.1, "kinetic_energy_and_motion": "Ni 66%, Zr 34%"}, {"frequency_cm-1": 92, "symmetry": "Eu", "allowed_in": "neither Raman nor infrared", "gruneisen_parameter": -0.9, "slope_cm-1_per_GPa": -0.5, "kinetic_energy_and_motion": "Zr 82%, Ni 18%"}, {"frequency_cm-1": 103, "symmetry": "T2u", "allowed_in": "neither Raman nor infrared", "gruneisen_parameter": 0.8, "slope_cm-1_per_GPa": 0.5, "kinetic_energy_and_motion": "Zr 87%"}, {"frequency_cm-1": 116, "symmetry": "T2g", "allowed_in": "Raman", "gruneisen_parameter": -0.8, "slope_cm-1_per_GPa": -0.6, "kinetic_energy_and_motion": "Ni 89%"}, {"frequency_cm-1": 116, "symmetry": "T1g", "allowed_in": "neither Raman nor infrared", "gruneisen_parameter": 0.4, "slope_cm-1_per_GPa": 0.3, "kinetic_energy_and_motion": "Zr 86%"}, {"frequency_cm-1": 131, "symmetry": "A1g", "allowed_in": "Raman", "gruneisen_parameter": 0.0, "slope_cm-1_per_GPa": 0.0, "kinetic_energy_and_motion": "Ni 100%"}, {"frequency_cm-1": 136, "symmetry": "T1u", "allowed_in": "infrared", "gruneisen_parameter": 0.7, "slope_cm-1_per_GPa": 0.6, "kinetic_energy_and_motion": "Ni 75%, Zr 25%"}, {"frequency_cm-1": 136, "symmetry": "T2u", "allowed_in": "neither Raman nor infrared", "gruneisen_parameter": 1.1, "slope_cm-1_per_GPa": 0.9, "kinetic_energy_and_motion": "Ni 64%, Zr 35%"}, {"frequency_cm-1": 145, "symmetry": "Eg", "allowed_in": "Raman", "gruneisen_parameter": 1.6, "slope_cm-1_per_GPa": 1.5, "kinetic_energy_and_motion": "Ni 86%"}, {"frequency_cm-1": 147, "symmetry": "T2g", "allowed_in": "Raman", "gruneisen_parameter": 1.0, "slope_cm-1_per_GPa": 0.9, "kinetic_energy_and_motion": "Zr 67%, Ni 33%"}, {"frequency_cm-1": 157, "symmetry": "T1g", "allowed_in": "neither Raman nor infrared", "gruneisen_parameter": 1.9, "slope_cm-1_per_GPa": 1.9, "kinetic_energy_and_motion": "Ni 86%"}, {"frequency_cm-1": 159, "symmetry": "Eg", "allowed_in": "Raman", "gruneisen_parameter": 1.1, "slope_cm-1_per_GPa": 1.1, "kinetic_energy_and_motion": "Zr 86%"}, {"frequency_cm-1": 164, "symmetry": "Eu", "allowed_in": "neither Raman nor infrared", "gruneisen_parameter": 1.0, "slope_cm-1_per_GPa": 1.1, "kinetic_energy_and_motion": "Ni 73%, Zr 26%"}, {"frequency_cm-1": 164, "symmetry": "T1g", "allowed_in": "neither Raman nor infrared", "gruneisen_parameter": 2.5, "slope_cm-1_per_GPa": 2.7, "kinetic_energy_and_motion": "Zr 100%"}, {"frequency_cm-1": 164, "symmetry": "A2u", "allowed_in": "neither Raman nor infrared", "gruneisen_parameter": 3.0, "slope_cm-1_per_GPa": 3.2, "kinetic_energy_and_motion": "Zr 66%, Ni 34%"}, {"frequency_cm-1": 168, "symmetry": "T2g", "allowed_in": "Raman", "gruneisen_parameter": 1.0, "slope_cm-1_per_GPa": 1.1, "kinetic_energy_and_motion": "Ni 76%, Zr 24%"}, {"frequency_cm-1": 171, "symmetry": "T1u", "allowed_in": "infrared", "gruneisen_parameter": 2.73, "slope_cm-1_per_GPa": 3.0, "kinetic_energy_and_motion": "Ni 53%, Zr 47%"}, {"frequency_cm-1": 174, "symmetry": "T1u", "allowed_in": "infrared", "gruneisen_parameter": 1.11, "slope_cm-1_per_GPa": 1.2, "kinetic_energy_and_motion": "Zr 94%"}, {"frequency_cm-1": 194, "symmetry": "T2u", "allowed_in": "neither Raman nor infrared", "gruneisen_parameter": 1.86, "slope_cm-1_per_GPa": 2.3, "kinetic_energy_and_motion": "Zr 77%, Ni 23%"}, {"frequency_cm-1": 197, "symmetry": "T1u", "allowed_in": "infrared", "gruneisen_parameter": 0.68, "slope_cm-1_per_GPa": 0.9, "kinetic_energy_and_motion": "Zr 98%"}, {"frequency_cm-1": 209, "symmetry": "Eu", "allowed_in": "neither Raman nor infrared", "gruneisen_parameter": 1.69, "slope_cm-1_per_GPa": 2.3, "kinetic_energy_and_motion": "Zr 91%"}, {"frequency_cm-1": 220, "symmetry": "T2u", "allowed_in": "neither Raman nor infrared", "gruneisen_parameter": 1.11, "slope_cm-1_per_GPa": 1.6, "kinetic_energy_and_motion": "Zr 97%"}, {"frequency_cm-1": 221, "symmetry": "A2u", "allowed_in": "neither Raman nor infrared", "gruneisen_parameter": 0.78, "slope_cm-1_per_GPa": 1.1, "kinetic_energy_and_motion": "Zr 100%"}, {"frequency_cm-1": 224, "symmetry": "T2g", "allowed_in": "Raman", "gruneisen_parameter": 0.99, "slope_cm-1_per_GPa": 1.4, "kinetic_energy_and_motion": "Zr 100%"}, {"frequency_cm-1": 227, "symmetry": "T1u", "allowed_in": "infrared", "gruneisen_parameter": 1.17, "slope_cm-1_per_GPa": 1.7, "kinetic_energy_and_motion": "Zr 97%"}, {"frequency_cm-1": 234, "symmetry": "A1g", "allowed_in": "Raman", "gruneisen_parameter": 0.68, "slope_cm-1_per_GPa": 1.0, "kinetic_energy_and_motion": "Zr 100%"}, {"frequency_cm-1": 265, "symmetry": "T2g", "allowed_in": "Raman", "gruneisen_parameter": 1.54, "slope_cm-1_per_GPa": 2.6, "kinetic_energy_and_motion": "Zr 99%"}, {"frequency_cm-1": 460, "symmetry": "T2u", "allowed_in": "neither Raman nor infrared", "gruneisen_parameter": 1.77, "slope_cm-1_per_GPa": 5.3, "kinetic_energy_and_motion": "N 95%; stretches Zr–N"}, {"frequency_cm-1": 478, "symmetry": "T1u", "allowed_in": "infrared", "gruneisen_parameter": 1.91, "slope_cm-1_per_GPa": 5.9, "kinetic_energy_and_motion": "N 94%; stretches Zr–N"}, {"frequency_cm-1": 513, "symmetry": "T1u", "allowed_in": "infrared", "gruneisen_parameter": 1.52, "slope_cm-1_per_GPa": 5.0, "kinetic_energy_and_motion": "N 98%; stretches Zr–N"}, {"frequency_cm-1": 520, "symmetry": "A2u", "allowed_in": "neither Raman nor infrared", "gruneisen_parameter": 1.61, "slope_cm-1_per_GPa": 5.4, "kinetic_energy_and_motion": "N 100%; stretches Zr–N"}, {"frequency_cm-1": 523, "symmetry": "Eu", "allowed_in": "neither Raman nor infrared", "gruneisen_parameter": 1.44, "slope_cm-1_per_GPa": 4.9, "kinetic_energy_and_motion": "N 98%; stretches Zr–N"}], "bulk_modulus_GPa": 155}, "structure": {"origin_choice": 2, "cell": {"a": 12.185}, "sites": [["Zr", "16c", 0, 0, 0], ["Zr", "48f", 0.4415, 0.125, 0.125], ["Ni", "32e", 0.2163, 0.2163, 0.2163], ["N", "16d", 0.5, 0.5, 0.5]], "relaxed_in": "r²SCAN", "starting_structure": "a calculated one from the Materials Project"}, "ground_state": {"method": "r²SCAN", "program": "dft", "energy_above_hull_meV_per_atom": 37, "magnetic_order": "none"}, "notes_on_the_results": {"notes": ["If it's really a metal, free electrons largely hide the infrared lines.", "A separate calculation of its harmonic spectrum, by frozen waves, found no imaginary mode at its own wavevectors."]}, "run_times": {"this_property": ["r²SCAN relaxation in a fixed cell, 3 runs (28 atoms, 6×6×6 k-mesh): from 14 s (1 step) to 40 s (4 steps) on 16 vCPUs (AMD EPYC), summing to 84 s.", "r²SCAN DFPT Γ-point phonons with their ground state, 3 runs (28 atoms, 6×6×6 k-mesh): 92 min to 2.1 h each on 16 vCPUs, summing to 5.4 h.", "Together these used 87 vCPU-hours."]}}